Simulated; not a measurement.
{"material": "amorphous SiO₂/largely crystalline HfO₂ with an oxide layer of Tb, at 10.9×10¹⁴ cations/cm²", "family": "thinner and thicker dipole layers between amorphous silica and largely crystalline hafnia", "design": {"dopant": "Tb", "codopant": null, "share": 50, "cations": 12}, "added_cations_1e14_per_cm2": {"Tb": 10.88}, "method": "Learned potentials made this structure. NEP89 quenched the two films, and PET-MAD relaxed them, and then, with every mass set to 25 u, melted the middle of the stack at 5000 K, held it at 3200 K for 4.5 ps, cooled it to 1400 K in 9 ps and then to 100 K, and relaxed it. r²SCAN in our DFT code at 500 eV (PAW, Γ point, dipole correction) then relaxed it for up to 12 steps, towards 0.12 eV/Å. Atoms tagged 0 stayed where the potentials put them, and those tagged 2 moved as one body. The undoped stacks' and crystalline oxides' values were calculated beforehand in our DFT code, with the same PAW files. A threshold shift is the vacuum step of a blank, which is the same stack with a layer of HfO₂, less this stack's. The learned potential is poor for open 4f shells, so it melted Y in place of Tb, and only the DFT relaxation tells the two apart. There Tb is trivalent, with its 4f electrons held in the core, so their levels are left out of the gap. The blank's layer has as many cations as this one. What HSE06 adds to the blank is taken from a blank with eight. No cell was tested for whether bonds still join the silica to the hafnia.", "check_against_measurements": "At this dose the method failed its check. With La, Al and Y, mean shifts from the blank were 0.37 V off, where predicting no shift gives 0.29, though the three came out in the measured order. From the stack with no layer, which wasn't the check's zero, they were 0.20 V off. The measured values were interpolated or scaled from other doses, and the other elements and quantities are unchecked at this one. No measured shift was compared for Tb.", "limits": "There is no silicon channel, gate metal or fixed charge, and the layer was put at the interface by hand. The potentials have no explicit long-range electrostatics. PET-MAD's energies favour large dipoles more than r²SCAN's do, so it probably exaggerates differences between layers. The slab's free faces can set its gap. The melt's height is fixed by an assumed volume for each oxide, which the added thickness mostly repeats.", "note": "This is one small glass. Its step scatters from glass to glass by 0.6 to 1.2 V, depending on the layer, so only the mean of many is a prediction. A state's shares are as our DFT code divides it among the atoms, and another division would give other shares.", "caution": "Some of these results are doubtful; see the notes after them.", "zero_of_the_shifts": "The blank only adds HfO₂ to HfO₂, which should shift nothing, yet its vacuum step lies 0.41 ± 0.05 V from that of the stack with no layer, for an unknown cause. So the zero of these shifts is unsure by about that much, and those from the blank were mostly more negative than the measured ones.", "threshold_shift_of_all_cells_V": {"mean": -0.633, "standard_error": 0.089, "cells": 128, "mean_from_the_stack_with_no_layer": -0.223}, "r2SCAN": {"vacuum_step_hafnia_less_silica_eV": -0.539, "slab_gap_eV": 4.129, "highest_filled_state_shares": {"Si": 0.0, "O": 0.95, "Hf": 0.04, "Tb": 0.01}, "lowest_empty_state_shares": {"Si": 0.0, "O": 0.43, "Hf": 0.55, "Tb": 0.02}, "threshold_shift_V": -0.2, "largest_force_left_eV_per_angstrom": 0.12, "dopants": {"Tb": {"effective_coordination_number": 5.8, "oxygen_bond_angstrom": 2.312, "share_of_its_oxygens_on_Si": 0.53, "share_of_its_oxygens_on_Hf": 0.51}}, "Si_O_Si_bridges": 37, "oxygens_on_one_Si": 22, "O_O_bonds": 0}, "structure_from_the_learned_potentials": {"cell_angstrom": [10.5, 10.5, 32.0], "elements": "Si O O Si Si Si Si O O Si Si O Si O O O O O O Si O O Si O O O O Si O Si O Si O O O O O O Si O O O Si O Si O Si Si O Si O Si Si O O Si O O O O O O O Si O Si O O O O O O O O O O Hf O O O O O O Hf Hf O Hf Hf Hf Hf O Hf O O Hf Hf Hf O O O O O O Hf Hf O O O O O O O Hf O O Hf O O O O O Hf O Hf O O O O O O O Hf O Hf O Hf Hf O O O Hf O Hf Hf Tb Tb Tb Tb O O Tb O Tb O Tb O O Tb O O O Tb Tb Tb O O Tb O O O O O O O", "tags": "111001111100101010001101100110101000101010111000011100101001101101110101111211211211111112111211211121221121112122111221211122121221121121112211111111111111111111111111111111", "positions_angstrom": [[9.18, 8.362, 15.805], [4.212, 4.223, 10.866], [6.237, 3.482, 16.543], [3.596, 3.694, 6.786], [5.059, 10.08, 8.606], [8.87, 3.499, 12.052], [1.765, 5.061, 13.075], [9.296, 8.907, 17.354], [6.253, 5.866, 17.505], [5.519, 4.96, 16.35], [6.963, 6.134, 8.373], [6.933, 4.547, 8.664], [9.809, 9.576, 11.221], [4.485, 0.013, 5.395], [5.376, 5.919, 12.529], [4.47, 0.942, 7.909], [0.632, 0.708, 16.065], [0.477, 1.61, 8.053], [4.698, 9.013, 7.458], [1.615, 8.083, 7.244], [0.96, 3.852, 13.835], [10.162, 5.724, 9.58], [4.222, 6.594, 6.738], [10.228, 3.491, 11.19], [7.708, 3.644, 10.932], [10.227, 4.294, 7.395], [6.672, 10.283, 8.772], [3.735, 0.368, 11.127], [5.53, 3.284, 13.039], [5.058, 1.201, 6.392], [8.631, 2.215, 13.011], [3.952, 9.093, 5.994], [10.098, 10.459, 9.902], [4.401, 7.62, 5.458], [2.312, 8.982, 6.035], [0.42, 6.954, 7.172], [3.295, 4.563, 13.289], [8.428, 6.353, 7.67], [4.23, 3.021, 9.766], [5.656, 6.439, 7.481], [10.432, 8.066, 11.351], [4.059, 3.789, 8.333], [5.162, 1.712, 13.477], [3.324, 1.782, 10.353], [7.117, 3.216, 9.507], [4.502, 2.638, 5.942], [7.608, 0.792, 7.873], [0.862, 3.185, 7.87], [8.03, 2.126, 8.745], [5.966, 6.765, 13.83], [10.289, 10.264, 12.643], [0.572, 4.607, 10.392], [9.959, 5.845, 7.911], [2.048, 3.235, 6.769], [8.207, 9.343, 11.441], [10.395, 0.1, 8.306], [7.032, 6.907, 9.773], [1.39, 3.783, 9.296], [3.802, 5.15, 6.137], [4.365, 9.844, 10.02], [3.924, 1.658, 14.469], [8.996, 0.065, 7.444], [1.37, 6.424, 13.842], [4.626, 4.514, 12.383], [0.916, 9.347, 8.045], [1.26, 9.709, 15.923], [5.736, 2.442, 9.784], [2.59, 10.096, 11.906], [6.688, 1.162, 6.557], [1.503, 5.32, 11.489], [2.917, 7.122, 7.653], [3.952, 4.805, 16.455], [3.492, 7.853, 23.076], [1.394, 3.693, 21.967], [9.65, 8.4, 20.029], [6.656, 0.393, 26.605], [5.365, 7.183, 18.842], [6.472, 1.234, 14.306], [8.586, 6.169, 24.965], [4.075, 5.596, 19.145], [8.113, 9.251, 15.044], [9.85, 4.129, 24.223], [9.548, 5.574, 21.762], [7.874, 9.908, 18.448], [2.636, 4.472, 17.982], [4.477, 0.351, 19.951], [8.085, 1.911, 20.284], [5.156, 7.085, 22.161], [0.086, 2.428, 23.179], [5.183, 5.969, 25.474], [8.889, 7.673, 22.763], [5.496, 2.379, 23.615], [7.198, 0.001, 20.294], [3.496, 9.561, 25.433], [5.766, 10.486, 21.673], [10.174, 6.063, 23.651], [7.522, 7.747, 24.258], [4.285, 8.049, 20.487], [4.284, 8.319, 17.665], [9.465, 3.214, 19.082], [6.568, 4.971, 26.448], [1.716, 0.598, 19.43], [0.288, 7.67, 24.728], [5.416, 10.012, 25.414], [2.321, 7.315, 21.22], [6.378, 8.647, 22.51], [7.33, 2.836, 24.515], [6.147, 6.23, 23.694], [3.698, 5.621, 21.806], [4.284, 3.226, 22.043], [1.908, 2.632, 24.349], [0.942, 8.399, 22.17], [2.66, 0.704, 24.177], [5.981, 8.04, 25.585], [1.614, 9.064, 17.342], [8.416, 7.033, 20.691], [3.977, 0.665, 22.581], [6.301, 0.425, 23.797], [4.542, 4.256, 24.451], [2.478, 9.733, 14.854], [3.429, 6.701, 25.976], [2.835, 4.273, 23.329], [1.286, 5.78, 17.329], [0.33, 9.982, 20.704], [8.464, 9.427, 24.876], [9.808, 0.961, 24.32], [9.467, 2.788, 21.552], [8.82, 2.556, 26.554], [1.817, 8.586, 19.762], [1.756, 5.795, 23.942], [4.376, 1.447, 25.001], [3.213, 9.758, 18.708], [7.128, 8.056, 19.258], [8.098, 1.085, 25.435], [9.601, 0.512, 19.385], [10.098, 9.424, 23.646], [8.222, 4.212, 25.65], [9.419, 10.326, 22.001], [1.34, 0.925, 22.257], [6.52, 1.891, 21.807], [2.379, 7.828, 24.732], [1.374, 9.759, 24.481], [0.026, 4.356, 20.422], [5.048, 4.307, 20.415], [1.895, 2.082, 14.836], [7.545, 3.47, 14.568], [0.406, 1.838, 18.057], [8.103, 10.486, 13.323], [9.06, 3.809, 16.077], [7.633, 1.535, 18.253], [4.725, 9.572, 15.761], [6.295, 10.113, 17.265], [8.305, 6.99, 11.449], [1.669, 3.202, 16.64], [0.168, 5.2, 15.515], [4.969, 0.779, 12.166], [0.179, 8.738, 15.127], [5.475, 1.686, 17.942], [5.0, 7.829, 14.522], [8.664, 4.8, 13.003], [4.094, 3.055, 19.144], [0.342, 7.423, 18.395], [1.422, 8.672, 13.041], [2.842, 1.877, 20.805], [1.526, 3.353, 19.338], [9.225, 6.76, 15.982], [8.017, 4.343, 17.937], [6.178, 5.455, 14.916], [6.302, 6.076, 20.739], [1.273, 6.01, 20.154], [6.76, 3.507, 19.683], [7.323, 7.366, 13.275], [3.693, 0.504, 17.222], [9.166, 5.844, 19.224]]}, "structure_after_r2SCAN": {"cell_angstrom": [10.5, 10.5, 32.0], "elements": "Si O O Si Si Si Si O O Si Si O Si O O O O O O Si O O Si O O O O Si O Si O Si O O O O O O Si O O O Si O Si O Si Si O Si O Si Si O O Si O O O O O O O Si O Si O O O O O O O O O O Hf O O O O O O Hf Hf O Hf Hf Hf Hf O Hf O O Hf Hf Hf O O O O O O Hf Hf O O O O O O O Hf O O Hf O O O O O Hf O Hf O O O O O O O Hf O Hf O Hf Hf O O O Hf O Hf Hf Tb Tb Tb Tb O O Tb O Tb O Tb O O Tb O O O Tb Tb Tb O O Tb O O O O O O O", "tags": "111001111100101010001101100110101000101010111000011100101001101101110101111211211211111112111211211121221121112122111221211122121221121121112211111111111111111111111111111111", "positions_angstrom": [[8.557, 8.89, 15.781], [4.005, 4.323, 10.836], [5.778, 4.27, 16.436], [3.596, 3.694, 6.786], [5.059, 10.08, 8.606], [8.812, 3.826, 12.087], [1.488, 5.316, 13.097], [8.568, 9.632, 17.241], [5.531, 6.733, 17.307], [4.934, 5.669, 16.201], [6.963, 6.134, 8.373], [6.933, 4.547, 8.664], [9.69, 9.824, 11.283], [4.485, 0.013, 5.395], [4.511, 6.333, 12.467], [4.47, 0.942, 7.909], [0.002, 1.46, 15.866], [0.477, 1.61, 8.053], [4.698, 9.013, 7.458], [1.615, 8.083, 7.244], [0.552, 4.262, 13.893], [10.218, 5.8, 9.537], [4.222, 6.594, 6.738], [10.183, 3.705, 11.248], [7.683, 3.588, 10.964], [10.227, 4.294, 7.395], [6.672, 10.283, 8.772], [3.778, 0.485, 11.145], [5.275, 3.692, 13.028], [5.058, 1.201, 6.392], [8.603, 2.718, 13.237], [3.952, 9.093, 5.994], [10.064, 10.515, 9.883], [4.401, 7.62, 5.458], [2.312, 8.982, 6.035], [0.42, 6.954, 7.172], [2.913, 4.514, 13.321], [8.428, 6.353, 7.67], [4.189, 3.09, 9.786], [5.656, 6.439, 7.481], [10.252, 8.312, 11.525], [4.059, 3.789, 8.333], [5.049, 2.083, 13.454], [3.29, 1.841, 10.338], [7.113, 3.22, 9.52], [4.502, 2.638, 5.942], [7.608, 0.792, 7.873], [0.862, 3.185, 7.87], [8.03, 2.126, 8.745], [5.221, 7.309, 13.619], [10.206, 10.638, 12.603], [0.59, 4.699, 10.369], [9.959, 5.845, 7.911], [2.048, 3.235, 6.769], [8.08, 9.709, 11.5], [10.395, 0.1, 8.306], [6.998, 6.934, 9.756], [1.39, 3.783, 9.296], [3.802, 5.15, 6.137], [4.425, 9.935, 10.07], [3.816, 1.878, 14.452], [8.996, 0.065, 7.444], [1.229, 6.743, 13.812], [4.206, 4.768, 12.357], [0.916, 9.347, 8.045], [0.565, 10.432, 15.817], [5.699, 2.521, 9.838], [2.648, 10.22, 11.944], [6.688, 1.162, 6.557], [1.441, 5.508, 11.477], [2.917, 7.122, 7.653], [3.387, 5.348, 16.352], [2.743, 8.867, 22.969], [0.646, 4.665, 21.855], [8.905, 9.364, 19.905], [5.875, 1.421, 26.488], [4.647, 8.053, 18.708], [6.398, 1.826, 14.289], [7.805, 7.198, 24.848], [3.474, 6.409, 19.05], [7.478, 9.574, 14.852], [9.069, 5.157, 24.107], [8.83, 6.55, 21.67], [7.222, 10.738, 18.383], [2.079, 5.238, 17.952], [3.727, 1.241, 19.842], [7.395, 2.841, 20.136], [4.404, 8.042, 22.025], [-0.683, 3.46, 23.089], [4.403, 6.998, 25.358], [8.094, 8.678, 22.634], [4.713, 3.408, 23.511], [6.444, 0.946, 20.17], [2.715, 10.589, 25.316], [5.014, 11.496, 21.56], [9.398, 7.092, 23.555], [6.742, 8.776, 24.142], [3.558, 8.902, 20.32], [3.57, 9.205, 17.547], [8.741, 4.15, 18.982], [5.787, 5.999, 26.332], [0.993, 1.547, 19.256], [-0.493, 8.699, 24.612], [4.635, 11.04, 25.298], [1.574, 8.294, 21.172], [5.561, 9.656, 22.408], [6.549, 3.864, 24.399], [5.374, 7.246, 23.591], [2.917, 6.626, 21.74], [3.537, 4.236, 21.944], [1.127, 3.661, 24.233], [0.157, 9.383, 22.082], [1.879, 1.733, 24.061], [5.201, 9.068, 25.468], [0.912, 9.913, 17.285], [7.704, 7.981, 20.61], [3.223, 1.686, 22.467], [5.52, 1.453, 23.681], [3.761, 5.285, 24.335], [1.869, 10.432, 14.846], [2.648, 7.729, 25.86], [2.07, 5.314, 23.206], [0.802, 6.614, 17.295], [-0.384, 10.946, 20.586], [7.684, 10.455, 24.76], [9.028, 1.989, 24.203], [8.701, 3.778, 21.445], [8.04, 3.585, 26.438], [1.116, 9.562, 19.705], [0.976, 6.824, 23.826], [3.595, 2.475, 24.885], [2.479, 10.702, 18.562], [6.402, 8.914, 19.162], [7.317, 2.114, 25.319], [8.904, 1.419, 19.255], [9.323, 10.461, 23.532], [7.441, 5.24, 25.533], [8.675, 11.345, 21.858], [0.578, 1.914, 22.155], [5.736, 2.934, 21.626], [1.598, 8.857, 24.616], [0.594, 10.788, 24.364], [-0.7, 5.306, 20.327], [4.477, 5.14, 20.319], [1.775, 2.615, 14.999], [7.228, 4.016, 14.516], [-0.422, 2.79, 17.825], [8.015, 10.995, 13.308], [8.68, 4.409, 16.125], [7.018, 2.338, 18.098], [4.149, 10.27, 15.605], [5.638, 10.919, 17.166], [8.051, 7.324, 11.538], [1.11, 3.989, 16.59], [-0.154, 5.762, 15.504], [4.959, 1.05, 12.202], [-0.431, 9.308, 15.118], [4.867, 2.54, 17.796], [4.276, 8.441, 14.269], [8.437, 5.253, 12.807], [3.446, 3.892, 19.086], [-0.291, 8.256, 18.336], [1.336, 9.006, 13.095], [2.08, 2.838, 20.69], [0.796, 4.28, 19.241], [8.703, 7.298, 16.098], [7.472, 5.402, 17.725], [5.562, 6.097, 14.755], [5.616, 6.961, 20.694], [0.552, 6.978, 20.115], [6.118, 4.42, 19.437], [6.605, 7.74, 12.996], [2.975, 1.435, 17.019], [8.512, 6.782, 19.16]]}, "notes_on_the_results": {"known_limit": "Where our DFT code holds a lanthanide's 4f shell in the core, it uses pslibrary's PAW files with an added f projector. That projector was set by agreement with VASP, so a repeat in VASP isn't wholly independent. "}, "run_times": ["melt and quench of 2 cells with the learned potential PET-MAD, 64 runs (174 atoms): 2,714 to 5,619 s each on 4 vCPUs (AMD EPYC, Intel Xeon).", "r²SCAN relaxation in our DFT code, 128 runs (174 atoms): 144 to 793 s each on 16 vCPUs (AMD EPYC, Intel Xeon).", "HSE06 single point in our DFT code, 4 runs (174 atoms): 538 to 1,112 s each on 16 vCPUs (AMD EPYC, Intel Xeon)."]}